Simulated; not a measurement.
{"formula": "W3Mo", "space_group": "Fm-3m", "property": "surface energy and work function", "of": {"face": "(1 0 0)", "terminations": ["half a plane of WMo, with 2 W at 1.58 Å beneath it as cut", "half a plane of WMo, with 2 W at 1.58 Å beneath it as cut"]}, "method": {"name": "r²SCAN on a slab", "program": "dft", "known_error": "In our r²SCAN tests, work functions were 0.2 eV too low on average and up to 0.7 (37 faces of 16 crystals), and five elements' mean surface energies within 21% of measurement; compounds' are untested."}, "notes": ["The surface stress is rough: in our test on one face of a metal, it went from 0.8 to 1.9 N/m with the mesh and the thickness.", "The cut leaves half of one plane on each side, and a face that ends in a whole plane can have very different values.", "The cut breaks 39.9 W–Mo (2.74 to 3.16 Å) and 30.0 W–W (2.74 to 3.16 Å) bonds per nm², for the two new faces together.", "The slab's two sides end in the same planes, but their atoms may lie differently, so its energy and stress are their means, and any pair of numbers has one for each.", "The slab is bare and stoichiometric. A learned potential (PET-OMat) chose its cut and starting positions, from which r²SCAN relaxed it, with its middle held. A reconstruction may have been missed, and no other thickness was tried.", "The values leave out spin–orbit coupling."], "values": {"mean_surface_energy_J_per_m2": 4.13, "work_function_eV": [3.82, 3.82], "mean_tensile_surface_stress_averaged_over_directions_N_per_m": 2.7, "outer_atoms_move_out_from_slab_middle_A": [{"W": -0.19, "Mo": -0.18}, {"W": -0.18, "Mo": -0.18}]}, "structure": {"cell": {"a": 6.329}, "sites": [["W", "4a", 0, 0, 0], ["W", "8c", 0.25, 0.25, 0.25], ["Mo", "4b", 0.5, 0.5, 0.5]], "relaxed_in": "r²SCAN", "starting_structure": "a calculated one from the Open Quantum Materials Database", "slab": {"atoms": 40, "thickness_A": 15.8, "surface_cell": {"a": 4.48, "b": 8.95, "gamma": 90.0}}}, "ground_state": {"method": "r²SCAN", "program": "dft", "energy_above_hull_meV_per_atom": 2, "magnetic_order": "none"}, "notes_on_the_results": {"notes": ["Another cut of this face gives 4.19 J/m², as the mean of its two sides.", "Another cut of this face gives 4.05 J/m²."]}, "run_times": {"this_property": ["The learned potential PET-OMat, first guess at the structure, which DFT may not use (4 atoms): 11 s on 4 vCPUs (AMD EPYC).", "The learned potential PET-OMat, screening and relaxations of candidate slabs, 3 runs (at most 112 atoms): from 17 s (1 face) to 49 s (8 faces) on 16 vCPUs, summing to 1.8 min.", "r²SCAN relaxation in a fixed cell, 6 runs (cell with vacuum): from 18 s (16 atoms, 81 k-points, 6 steps) to 2.6 min (40 atoms, 45 k-points, 7 steps) on 16 vCPUs (AMD EPYC), summing to 5.6 min.", "r²SCAN single point, 8 runs: from 11 s (16 atoms, 169 k-points, cell with vacuum) to 2.0 min (40 atoms, 91 k-points, cell with vacuum) on 16 vCPUs (AMD EPYC), summing to 5.3 min.", "r²SCAN single point, 4 runs: from 26 s (4 atoms, 3,042 k-points) to 48 s (4 atoms, 3,393 k-points) on 4 vCPUs (AMD EPYC), summing to 2.5 min.", "Together these used 3.5 vCPU-hours.", "These runs were for 6 cuts of its faces together."]}}